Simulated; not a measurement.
{"formula": "SbF3", "space_group": "P4/nmm", "property": "effective masses", "method": {"name": "r²SCAN+rVV10 without spin–orbit coupling or phonons, as the bare bands' conductivity masses, averaged over each edge's carriers at 300 K", "program": "The DFT code and BoltzTraP2 26.3.1", "known_error": "In our tests against HSE06 with spin–orbit coupling, r²SCAN's mean masses were 8% off for the electrons of 12 semiconductors and 13% off for the holes of nine, which were mostly too light."}, "notes": ["A carrier's mass is the harmonic mean over directions.", "The distance to the next band is the least at one k-point, among the states within 0.1 eV of the edge.", "Spin–orbit coupling on its heavy atoms can change the masses markedly.", "The remaining notes are on the crystal's structure and ground state.", "The gap of a halide in r²SCAN+rVV10 is typically 25 to 35% too narrow, by our tests.", "With spin–orbit coupling a gap in r²SCAN+rVV10 is usually too narrow, so it needn't be nearer the real one than the gap without."], "values": {"electron_mass_mₑ": 1.3, "electron_masses_by_direction_mₑ": {"in the ab plane": 0.88, "along c": 8.8}, "electron_density_of_states_mass_mₑ": 3.5, "effective_density_of_conduction_states_at_300_K_per_cm3": 1.6e+20, "conduction_bottom_at": "Z", "distance_to_the_next_conduction_band_eV": 0.0, "hole_mass_mₑ": 0.56, "hole_masses_by_direction_mₑ": {"in the ab plane": 0.42, "along c": 1.7}, "hole_density_of_states_mass_mₑ": 0.65, "effective_density_of_valence_states_at_300_K_per_cm3": 1.3e+19, "valence_top_at": "Z", "distance_to_the_next_valence_band_eV": 2.72}, "structure": {"origin_choice": 2, "cell": {"a": 5.998, "c": 4.981}, "sites": [["Sb", "2c", 0.25, 0.25, 0.0684], ["F", "2c", 0.25, 0.25, 0.6859], ["F", "4d", 0, 0, 0]], "relaxed_in": "r²SCAN+rVV10", "starting_structure": "a calculated one from the Open Quantum Materials Database"}, "ground_state": {"method": "r²SCAN+rVV10", "program": "dft", "energy_above_hull_meV_per_atom": 94, "magnetic_order": "none"}, "notes_on_the_results": {"notes": ["Two bands meet at the conduction bottom.", "The remaining notes are on the crystal's structure and ground state.", "The crystal lies 94 meV per atom above another structure of this formula, a measured one (COD 1527327) in space group Ama2."]}, "run_times": {"this_property": ["r²SCAN+rVV10 single point with band energies (8 atoms, 48 k-points, bands at 42 k-points): 9 s on 4 vCPUs (AMD EPYC).", "r²SCAN+rVV10 single point with band energies, 5 runs (8 atoms, 48 k-points): from 5 s (bands at 205 k-points) to 10 s (bands at 320 k-points) on 16 vCPUs (AMD EPYC), summing to 36 s.", "BoltzTraP2, band interpolation and Boltzmann transport (8 atoms, 3 bands, 722 irreducible k-points): 17 s on 4 vCPUs (AMD EPYC).", "Together these used 11 vCPU-minutes."]}}